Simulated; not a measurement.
{"formula": "Nd2ONBr", "space_group": "P3m1", "property": "refractive index and optical absorption", "method": {"name": "r²SCAN by independent particles, moved to HSE06's gap, without excitons, local fields, phonons or spin–orbit coupling", "program": "our DFT code", "known_error": "We have no test with 4f electrons held in the core, and in our tests on 54 other crystals with direct gaps over 1.2 eV, it missed the refractive index measured below the gap by 3% on average."}, "notes": ["The 4f electrons of Nd are held in the core, so every transition from or to them is missing, and the real crystal can absorb light below these onsets.", "The onsets share the error of HSE06's gap. In our tests on six semiconductors with 4f electrons in the core, HSE06's gap was narrower than the measured one, mostly an edge of absorption, by 0.35 eV on average and by up to 0.6.", "The remaining notes are on the crystal's structure and ground state.", "Nd is calculated as trivalent, with its 4f electrons held in the core, so their moment and levels are left out. Its PAW file is pslibrary's, regenerated with an added f projector that was set by agreement with VASP.", "The gap in r²SCAN is usually too narrow, but the 4f levels that are left out, above all Pr's and Tb's, can really lie inside a wide gap, and make the real one narrower still."], "values": {"refractive_index_at_long_wavelengths": 2.19, "electronic_permittivity": 4.81, "refractive_index_at_589_nm": 2.27, "birefringence_at_long_wavelengths": 0.002, "birefringence_at_589_nm": 0.004, "abbe_number": 21, "onset_of_direct_absorption_at_1_per_μm_eV": 3.65, "onset_above_band_gap_eV": 0.29, "onset_of_direct_absorption_at_10_per_μm_eV": 4.17, "direct_absorption_at_589_nm_per_μm": 0, "efficiency_of_an_ideal_solar_cell_0.5_μm_thick_by_direct_absorption_percent": 0.8}, "structure": {"cell": {"a": 4.02, "c": 7.487}, "sites": [["Nd", "1a", 0, 0, 0], ["Nd", "1b", "1/3", "2/3", 0.3718], ["O", "1a", 0, 0, 0.3275], ["N", "1b", "1/3", "2/3", 0.0671], ["Br", "1c", "2/3", "1/3", 0.6791]], "relaxed_in": "r²SCAN", "starting_structure": "a calculated one from the Alexandria database"}, "ground_state": {"method": "r²SCAN", "program": "our DFT code", "energy_above_hull_meV_per_atom": 0, "magnetic_order_without_4f_moments": "none"}, "notes_on_the_results": {"notes": ["Every transition is moved up by 0.69 eV, which makes the least direct gap 3.46 eV, as in HSE06. The band gap in HSE06 is 3.36 eV, and without phonons nothing is absorbed between the two.", "The transition across r²SCAN's least direct gap, at K, is weak: its Kane energy 2|p|²/m is 0.03 eV, as a mean over polarisations (0.00 across c and 0.09 along c). The first transition at that point whose mean Kane energy is 1 eV or more lies 0.49 eV higher.", "Some polarisation reaches 1 per μm at 3.63 eV, and at 3.74 eV all of them do, a spread of 0.11 eV. By axis, it is first reached at 3.63 eV across c and 3.74 eV along c.", "Up to 10 eV, the mean ε₂, smoothed by 0.1 eV, has 5 peaks, of which the lowest in energy and the most prominent are 1.4 at 4.5 eV, 6.4 at 6.7 eV, 8.1 at 8.1 eV and 7.5 at 8.9 eV."]}, "run_times": {"this_property": ["Our DFT code, HSE06 single point with band energies (5 atoms, 108 k-points, bands at 3 k-points): 18 s on 16 vCPUs (AMD EPYC).", "Our DFT code, r²SCAN single point with independent-particle optics, 2 runs (5 atoms, 196 k-points): 15 s (1 k-point for the optics, 20 empty bands) and 2.3 min (31 empty bands, k·p interpolation between the k-points) on 4 vCPUs (Intel Xeon).", "Together these used 15 vCPU-minutes."]}}